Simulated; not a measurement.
{"film": "amorphous In–Ga–Zn oxide (In:Ga:Zn = 2:1:2)", "defect": "an oxygen vacancy", "series": "Oxygen vacancies in amorphous In–Ga–Zn oxide (In:Ga:Zn = 2:1:2), from site to site", "method": "Plane-wave PAW DFT in our DFT code, at the one k-point (¼, ¼, ¼) and at the film's own fixed lattice. r²SCAN found the structures, with the middle of a smooth cutoff at 330 eV in the searches and then at 540 eV. HSE06, DD-PBE0 and HISS are single points at those structures, at 510 eV. DD-PBE0 has 1/ε∞ = 0.265 of exact exchange, by the film's calculated ε∞, and HISS is a double range-separated hybrid. An even number of electrons was relaxed without spin, and then tested for a lower magnetic state in r²SCAN, but in the hybrids only at saddles with a narrow gap. \"HSE06, relaxed\" is no single point, but has each structure converged again in HSE06. At each charge DFT relaxed starting structures about the site, and for a full shell that stayed there a learned potential proposed more. The lowest form at the site was taken, which needn't be the lowest in the cell. Where hops were searched, it then settled, step by step, into any lower minimum that it reaches with its electrons kept, either over less than 0.2 eV or, if that minimum is no hop away, by a way no higher than its lowest hop. Values are for the settled form unless they say otherwise. A vacancy lies at that O site of the perfect film which is left over when all O are matched to those by the least movement, so it can move while trapped electrons stay on some of the same metals. An ionised one often settles at another site, and its main level then includes that move. Annealing, which wasn't done, would let an ionised one find lower sites and the glass close up further about it, and so raise its levels. A formation energy has the Fermi level at the conduction edge, counts O from ½O₂ and H from ½H₂ at rest, and has Kumagai and Oba's correction for a charge's images. A level (q/q′) is the Fermi level at which those charges tie. Levels are counted from the same method's conduction edge in the perfect cell, with its atoms at rest, so a negative one is in the gap and a positive one in the band. That edge is at Γ, from a 2×2×2 mesh. Electrons that spread over more than a quarter of the atoms are the band's, and give no value. Atoms' shares and charges, lengths and harmonic wavenumbers are r²SCAN's. A free energy adds the ideal gas and three modes for each atom that comes or goes, and no other change in the film's vibrations or edges. To see whether the glass itself had relaxed, each full shell's form was undone, with any missing O put back in the best of up to 25 holes. A form one hop away wasn't, and may include such a gain. It's the end of one of the lowest few hops, and others may end lower. In, Ga and Zn count as bonded to O within 2.65, 2.35 and 2.5 Å, and to H within 2.45, 2.2 and 2.25. A bond to O is broken or made if it passes that by 0.15 Å on both sides. Coordinates are in Å from the O, the vacant site, the H or the middle of two H.", "film's_making": "The film is modelled by 7 cubic, periodic and stoichiometric cells of 161 atoms, with no surface and no hydrogen of their own. A learned potential cooled each from a melt, at 10 K/ps from 1,900 to 700 K, at no pressure. 1 more of this film's cells was dropped for beginning to crystallise. r²SCAN relaxed the cells to zero pressure, though a cube keeps a shear stress of about 1 GPa, and aged them: it put a vacancy (neutral, and +2) or a proton at each O, or a hydride beside each metal atom, relaxed, undid that and relaxed again, and kept any form that was over 0.04 eV lower with no O–O or metal–metal bond. A wider search can still find lower ones. A sputtered or ALD film isn't made so, and its structure may differ.", "known_errors": "At 34 sites r²SCAN's search was repeated with twice the effort and another seed. Of their 60 forms, 49 kept their energy within 0.05 eV. Seven came out lower, by up to 0.4 eV (about 30% of r²SCAN's gap), and four higher, by up to 0.75. Forms in five compositions were relaxed again in cells eight times as large, in r²SCAN at the lower cutoff and with no new search. Some bare vacancies then gave their electrons to the band, and fell by 0.4 to 1.5 eV (30% of r²SCAN's gap or more), so the small cell can hold forms that a film wouldn't. They were all three neutral ones whose filled level lay within 0.3 eV of the conduction edge, three of 13 from there to 0.7, and seven of nine at +1 within 0.6, but none of 13 deeper forms. With electrons kept at the defect, 39 levels moved by 0.05 eV (root mean square; 4% of that gap), and 81 formation energies by 0.06, but 20 others, in which more than five atoms move over 0.5 Å, by 0.18 (15%). At the same structures, 16 r²SCAN levels differed in VASP by 0.04 eV, and 40 formation energies by 0.07 (root mean squares; 3 and 5% of the gap). From each method's conduction edge, 29 levels lay on average 0.57 eV higher in r²SCAN than in the RPA with G₀W₀'s edge, and 0.40 higher in HSE06 (19 and 14% of G₀W₀'s gap). DD-PBE0's and HISS's differed from the RPA's by 2 and 5% of it (root mean squares), though their gaps are 17% wider. Where the ionised vacancy barely stays at its site, how far it settles depends on the search. ", "lab_check": "We found no measured thermodynamic level or formation energy of this defect in an amorphous film, so those and their trends with composition are unchecked. In crystalline ZnO, each method makes the vacancy deep, with no stable +1 charge, as is observed. Its filled level's depth there was 32% (1.0 eV) less than its absorption peak's energy in HSE06, which misses our bar of 0.8 eV, and 9 to 11% less in DD-PBE0 and HISS. With no bar set, 53 neutral vacancies' filled levels in amorphous InGaZnO₄ were compared with the mean optical depths of states in two sorts of transistor, which were put down to vacancies only by comparison with DFT. On average HSE06's were 17 and 31% too shallow, DD-PBE0's 36 and 13% too deep, and HISS's within 15%. HSE06's gap of amorphous InGaZnO₄ is 21% under measured ones, and DD-PBE0's and HISS's are 8 to 9% over.", "cell": {"atoms": "In28 Ga14 Zn28 O91", "side_Å": 12.72, "film's_density_g/cm³": 6.03}, "site": "cell 4, site 146 (InGaZn), an O that was chosen at random, apart from its cell's others, but its defect then led to a lower form of the cell, in which it needn't be a typical one", "that_O_in_the_perfect_film": {"its_metals_(and_how_many_O_each_has)": "Ga at 1.86 Å (4 O), Zn at 1.90 Å (4 O), In at 2.12 Å (5 O)", "Bader_charge_e": -1.3, "electron's_potential_energy_over_the_mean_at_O_eV": 0.04, "atoms_within_3.5_Å_xyz": "O 0.00 0.00 0.00; Ga -0.28 1.66 -0.78; Zn 1.24 -0.19 1.43; In -1.95 -0.79 -0.23; O -2.13 1.32 -1.06; O 0.68 1.76 -2.34; O -0.11 3.00 0.45; O 1.33 -2.08 1.79; O -1.23 -2.80 -0.11; O 0.88 0.97 2.96; Zn 0.21 -3.03 -1.29; O -2.23 1.38 2.08; Zn -0.60 -2.76 1.80; O -2.30 -1.16 -2.23; O 3.14 0.67 1.20"}, "cell's_gap_eV": {"r²SCAN": 1.15, "HSE06": 2.25, "DD-PBE0": 3.09, "HISS": 3.18, "HSE06, relaxed": 2.31}, "calculated_static_permittivity_in_the_correction": 13.2, "charges": [{"charge": "+2", "starting_structures": "28, of which 4 went to another place or bonding", "has_settled_at_another_O_site": {"its_metals_(and_how_many_O_each_has)": "In at 2.04 Å (5 O), In at 2.06 Å (5 O), In at 2.12 Å (6 O)", "Bader_charge_e": -1.29, "electron's_potential_energy_over_the_mean_at_O_eV": 0.62}, "from_the_chosen_site_Å": 3.41, "film's_change": {"furthest_move": "O by 3.54 Å", "move_over_0.5_Å": "2 O and 2 In", "bonds_broken": "2 In–O", "bonds_made": "3 In–O, 1 Ga–O and 1 Zn–O"}, "atoms_within_3.5_Å_xyz": "In -0.92 1.86 -0.62; O 0.16 2.16 1.20; O 0.96 -1.44 1.99; O -1.69 0.49 -2.04; O 0.74 2.04 -1.90; In 0.41 0.57 2.81; In -1.83 -1.71 -1.69; Zn 2.47 -1.71 0.90; O -2.81 1.55 0.43; O 0.04 -2.62 -2.02; O -3.11 -1.16 -0.12; O -1.47 -0.19 3.10", "formation_energy_eV": {"r²SCAN": 2.6, "HSE06": 2.95, "DD-PBE0": 3.72, "HISS": 4.2, "HSE06, relaxed": 3.05}, "of_which_the_images'_correction_in_r²SCAN_eV": 0.39, "a_lower_form_one_hop_away": {"hop": "the vacancy moves", "formation_energy_eV": {"r²SCAN": 2.25, "HSE06": 2.51, "DD-PBE0": 3.27, "HISS": 3.66, "HSE06, relaxed": 2.59}}, "formation_energy_at_the_chosen_site,_before_it_settles_eV": {"r²SCAN": 4.13, "HSE06": 4.36, "DD-PBE0": 5.11, "HISS": 5.41, "HSE06, relaxed": 4.41}}, {"charge": "+1", "starting_structures": "5, of which 2 gave electrons to the conduction band", "trapped_electrons": {"of_the_highest_filled_level": "In with 4 O has 23% (and gains 0.39 e), Zn with 3 O has 15% (and gains 0.20 e)", "closest_of_those_metals": "In–Zn at 2.98 Å, against 3.65 in the perfect film"}, "film's_change": {"furthest_move": "Zn by 1.62 Å", "move_over_0.5_Å": "1 Zn and 1 Ga", "bonds_broken": "1 Zn–O", "bonds_made": "1 Ga–O and 1 Zn–O"}, "trapped_electrons'_Kohn–Sham_level_eV": {"r²SCAN": -0.55, "HSE06": -1.09, "DD-PBE0": -1.85, "HISS": -1.65, "HSE06, relaxed": -1.13}, "formation_energy_eV": {"r²SCAN": 4.29, "HSE06": 4.43, "DD-PBE0": 4.83, "HISS": 5.26, "HSE06, relaxed": 4.46}, "of_which_the_images'_correction_in_r²SCAN_eV": 0.11}, {"charge": "0", "starting_structures": "25", "trapped_electrons": {"of_the_highest_filled_level": "Zn with 3 O has 19% (and gains 0.47 e), Ga with 3 O has 18% (and gains 0.67 e)", "closest_of_those_metals": "Zn–Ga at 2.55 Å, against 3.26 in the perfect film"}, "film's_change": {"furthest_move": "Ga by 0.39 Å"}, "atoms_within_3.5_Å_xyz": "Ga -0.06 1.42 -0.57; Zn 1.07 -0.07 1.16; In -2.05 -0.84 -0.22; O -1.98 1.18 -0.95; O 0.69 1.69 -2.25; O 1.32 -1.94 1.71; O -1.17 -2.73 -0.06; O -0.12 2.97 0.46; O 0.87 0.94 2.90; O -2.20 1.36 2.11; Zn 0.19 -3.07 -1.31; Zn -0.57 -2.73 1.88; O 3.13 0.66 1.15; O -2.30 -1.21 -2.23", "trapped_electrons'_Kohn–Sham_level_eV": {"r²SCAN": -0.94, "HSE06": -1.58, "DD-PBE0": -2.35, "HISS": -2.15, "HSE06, relaxed": -1.56}}], "level_(+2/0)_from_the_conduction_edge_eV": {"HSE06": 0.44, "DD-PBE0": 0.08, "HISS": 0.07, "HSE06, relaxed": 0.39}, "that_level_with_the_lower_forms_one_hop_away_eV": {"r²SCAN": 0.85, "HSE06": 0.66, "DD-PBE0": 0.31, "HISS": 0.34, "HSE06, relaxed": 0.62}, "stable_charge_at_the_conduction_edge,_before_any_hop": {"r²SCAN": "+2", "HSE06": "+2", "DD-PBE0": "+2", "HISS": "+2", "HSE06, relaxed": "+2"}, "those_methods_agree_on_it": true, "levels_with_every_charge_at_the_chosen_site_eV": {"(+2/0)": {"r²SCAN": -0.09, "HSE06": -0.26, "DD-PBE0": -0.61, "HISS": -0.54, "HSE06, relaxed": -0.29}, "(+2/+1)": {"r²SCAN": 0.16, "HSE06": 0.06, "DD-PBE0": -0.28, "HISS": -0.15, "HSE06, relaxed": 0.05}}, "notes": ["Adding this defect and undoing it lowered the cell by 0.08 eV in r²SCAN, so the search began again from the lower cell, in which the chosen O may have moved, and all values are counted from that.", "At charge +1, in r²SCAN, the highest filled level lies over the conduction edge or within 0.6 eV of it, so in a larger cell the band may take its electrons."], "note_on_the_runs": "A run of rough relaxations has up to four, with the time of all and the steps of the longest.", "run_times": ["rough r²SCAN relaxations of a search, in our DFT code, 45 runs (160 to 161 atoms): 46 to 639 s each on 8 vCPUs (AMD EPYC, Intel Xeon).", "relaxations with a learned potential, and not DFT, 4 runs (160 atoms): 4 to 6 s each on one shared H100.", "r²SCAN relaxation and single point, in our DFT code, 5 runs (160 to 161 atoms): 156 to 724 s each on 8 vCPUs (AMD EPYC, Intel Xeon).", "single points in HSE06, DD-PBE0, HISS, with the search for lower states, in our DFT code, 4 runs (160 to 161 atoms): 35 to 37 s each on one H200.", "HSE06 relaxation and single point, in our DFT code, 4 runs (160 to 161 atoms): 20 s each on one H200.", "rough r²SCAN relaxations of a search, in our DFT code, 2 runs (160 atoms): 180 to 204 s each on 4 vCPUs (AMD EPYC).", "single points in HSE06, DD-PBE0, HISS, with the search for lower states, in our DFT code (160 atoms): 130 s on one H100.", "HSE06 relaxation and single point, in our DFT code (160 atoms): 55 s on one H100.", "the molecule O₂ in each method, in our DFT code (2 atoms): 48 s on one H200.", "r²SCAN force constants by finite differences, in our DFT code (161 atoms): 256 s on 8 vCPUs (AMD EPYC).", "single points in r²SCAN, HSE06, DD-PBE0, HISS, with the search for lower states, in our DFT code (161 atoms): 105 s on one H200.", "single points in HSE06, with the search for lower states, in our DFT code (161 atoms): 32 s on one H200.", "r²SCAN relaxation and single point, in our DFT code (161 atoms): 18 s on one H200."]}